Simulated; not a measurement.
{"formula": "BiInV2O8", "space_group": "P-3m1", "property": "infrared spectrum", "method": {"name": "r²SCAN, from the harmonic vibrations at Γ and the Born charges", "program": "dft", "known_error": "In our tests of r²SCAN on 200 measured infrared and Raman lines of 41 crystals, half of the frequencies were within 1.6% and nine in ten within 7%, soft ones worst, but no intensity was compared with a measurement."}, "notes": ["By symmetry, the optical modes are 4A1g + 5Eg, seen in Raman spectra alone; 5A2u + 6Eu, seen in infrared spectra alone; and A1u + A2g, seen in neither.", "Only a few kinds of bond are examined in naming a mode's motion, so it may also stretch others.", "The lines are at their harmonic, transverse frequencies, and a negative one is imaginary. Stability away from Γ wasn't calculated. Intensities are areas, averaged over directions and for a mole of the formula as it's written. A relative one has the largest as 100, and is null where symmetry forbids the line. Brackets give the direction of the field that is absorbed. Only the main shares of the kinetic energy are given.", "The values leave out spin–orbit coupling.", "The remaining notes are on the crystal's structure and ground state.", "With spin–orbit coupling a gap in r²SCAN is usually too narrow, so it needn't be nearer the real one than the gap without."], "caution": "Some of these results are doubtful; see the notes after them.", "structure": {"cell": {"a": 5.658, "c": 6.529}, "sites": [["Bi", "1a", 0, 0, 0], ["In", "1b", 0, 0, 0.5], ["V", "2d", "1/3", "2/3", 0.2037], ["O", "2d", "1/3", "2/3", 0.9563], ["O", "6i", 0.1618, 0.8382, 0.278]], "relaxed_in": "r²SCAN", "starting_structure": "a calculated one from the Alexandria database"}, "values": {"infrared_active_lines": 11, "strongest_line_cm-1": null, "as_calculated_for_the_unstable_structure": {"strongest_line_cm-1": 737, "its_intensity_km_per_mol": 8203, "total_intensity_km_per_mol": 12729, "highest_polar_longitudinal_frequency_cm-1": 1007, "lines": [{"frequency_cm-1": -53, "symmetry": "Eu (⊥ c)", "relative_intensity": 0, "raman_active": false, "kinetic_energy": "O 48%, Bi 35%"}, {"frequency_cm-1": 101, "symmetry": "A2u (∥ c)", "relative_intensity": 5, "raman_active": false, "kinetic_energy": "Bi 50%, O 27%, V 23%"}, {"frequency_cm-1": 113, "symmetry": "A2g", "relative_intensity": null, "raman_active": false, "kinetic_energy": "O 100%", "motion": "turns VO₄ groups"}, {"frequency_cm-1": 123, "symmetry": "Eu (⊥ c)", "relative_intensity": 9, "raman_active": false, "kinetic_energy": "O 59%, Bi 23%, In 17%"}, {"frequency_cm-1": 126, "symmetry": "A1u", "relative_intensity": null, "raman_active": false, "kinetic_energy": "O 100%", "motion": "turns VO₄ groups"}, {"frequency_cm-1": 152, "symmetry": "Eg", "relative_intensity": null, "raman_active": true, "kinetic_energy": "O 80%, V 20%"}, {"frequency_cm-1": 180, "symmetry": "Eg", "relative_intensity": null, "raman_active": true, "kinetic_energy": "O 79%, V 21%", "motion": "shifts VO₄ groups"}, {"frequency_cm-1": 191, "symmetry": "Eu (⊥ c)", "relative_intensity": 20, "raman_active": false, "kinetic_energy": "In 45%, O 43%"}, {"frequency_cm-1": 210, "symmetry": "A1g", "relative_intensity": null, "raman_active": true, "kinetic_energy": "V 67%, O 33%", "motion": "shifts VO₄ groups"}, {"frequency_cm-1": 258, "symmetry": "A2u (∥ c)", "relative_intensity": 2, "raman_active": false, "kinetic_energy": "In 76%"}, {"frequency_cm-1": 309, "symmetry": "Eu (⊥ c)", "relative_intensity": 0, "raman_active": false, "kinetic_energy": "O 98%", "motion": "bends VO₄ groups"}, {"frequency_cm-1": 326, "symmetry": "A2u (∥ c)", "relative_intensity": 6, "raman_active": false, "kinetic_energy": "O 77%, V 21%", "motion": "bends VO₄ groups"}, {"frequency_cm-1": 349, "symmetry": "Eg", "relative_intensity": null, "raman_active": true, "kinetic_energy": "O 97%", "motion": "bends VO₄ groups"}, {"frequency_cm-1": 390, "symmetry": "Eu (⊥ c)", "relative_intensity": 2, "raman_active": false, "kinetic_energy": "O 57%, V 38%", "motion": "bends VO₄ groups"}, {"frequency_cm-1": 403, "symmetry": "Eg", "relative_intensity": null, "raman_active": true, "kinetic_energy": "O 76%, V 24%", "motion": "bends VO₄ groups"}, {"frequency_cm-1": 430, "symmetry": "A1g", "relative_intensity": null, "raman_active": true, "kinetic_energy": "O 97%", "motion": "bends VO₄ groups"}, {"frequency_cm-1": 719, "symmetry": "Eg", "relative_intensity": null, "raman_active": true, "kinetic_energy": "O 67%, V 33%", "motion": "stretches V–O antisymmetrically"}, {"frequency_cm-1": 737, "symmetry": "Eu (⊥ c)", "relative_intensity": 100, "raman_active": false, "kinetic_energy": "O 71%, V 29%", "motion": "stretches V–O antisymmetrically"}, {"frequency_cm-1": 846, "symmetry": "A2u (∥ c)", "relative_intensity": 7, "raman_active": false, "kinetic_energy": "O 91%", "motion": "stretches V–O"}, {"frequency_cm-1": 893, "symmetry": "A1g", "relative_intensity": null, "raman_active": true, "kinetic_energy": "O 97%", "motion": "stretches V–O"}, {"frequency_cm-1": 988, "symmetry": "A1g", "relative_intensity": null, "raman_active": true, "kinetic_energy": "O 73%, V 27%", "motion": "stretches V–O antisymmetrically"}, {"frequency_cm-1": 989, "symmetry": "A2u (∥ c)", "relative_intensity": 4, "raman_active": false, "kinetic_energy": "O 78%, V 21%", "motion": "stretches V–O"}]}}, "ground_state": {"method": "r²SCAN", "program": "dft", "energy_above_hull_meV_per_atom": 87, "magnetic_order": "none"}, "notes_on_the_results": {"notes": ["No line or strength counts as a value, since the structure is unstable.", "The Born charges, as means over directions and each element's atoms, are 4.62 for Bi, 4.25 for In, 3.86 for V and −2.07 for O. A line's dipole needn't follow from the mean Born charges, since their principal values run from 1.94 to 4.82 for V and from −4.75 to −0.70 for O.", "An imaginary frequency means that in r²SCAN the crystal would distort along that vibration. Moving the atoms along the vibration at 53i cm⁻¹ would lower the space group to Cm or C2, or further, depending on how its components are combined.", "The remaining notes are on the crystal's structure and ground state.", "Without spin–orbit coupling, a wide gap in r²SCAN of an oxide of Bi is typically within about 10% of the measured edge of absorption."]}, "run_times": {"this_property": ["r²SCAN DFPT Γ-point phonons, permittivity and Born charges with their ground state (12 atoms, 4×4×4 k-mesh, further k-points of its own for the field's response): 24 s on 16 vCPUs (Intel Xeon)."]}}